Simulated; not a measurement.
{"formula": "CdAl4As4Se", "space_group": "R3m", "property": "point defect", "of": {"defect": "Mg on Al's site", "site": ["Al", "3a", 0, 0, 0.5944]}, "method": {"name": "HSE06 supercell at one k-point, with the atoms held where r²SCAN left them after a search in PBEsol, and corrected for its size", "program": "VASP 6.6.1, with our DFT code for the band gap and the permittivities, and pydefect 0.10.1 for the correction", "known_error": "Only two deep acceptors' levels were checked, which were 0.06 and 0.13 eV deeper than measured; it binds localised holes less deeply than our study in r²SCAN, by up to 2 eV in the widest gaps."}, "notes": ["Only the nearest neighbours are listed, so longer bonds may be left out.", "A shallow level's depth isn't the hybrid's own, since the model takes its mass and permittivity from the study in r²SCAN.", "The remaining notes are on the crystal's structure and ground state.", "The gap in r²SCAN is typically 20 to 30% too narrow, by our tests."], "structure": {"cell": {"a": 4.05, "c": 50.354}, "sites": [["Cd", "3a", 0, 0, 0], ["Al", "3a", 0, 0, 0.1964], ["Al", "3a", 0, 0, 0.4], ["Al", "3a", 0, 0, 0.5944], ["Al", "3a", 0, 0, 0.7982], ["As", "3a", 0, 0, 0.0512], ["As", "3a", 0, 0, 0.2455], ["As", "3a", 0, 0, 0.4491], ["As", "3a", 0, 0, 0.8473], ["Se", "3a", 0, 0, 0.642]], "relaxed_in": "r²SCAN", "starting_structure": "a calculated one, made by putting other elements into a structure from the Materials Project or the Crystallography Open Database and relaxing it with the learned potential PET-OMat"}, "values": {"host_band_gap_eV": 2.24, "stable_charges": [0, -1], "further_charges_may_be_stable": true, "transition_levels": [{"charges": "0/-1", "above_valence_band_eV": 0.09, "below_conduction_band_eV": 2.15, "kind": "shallow acceptor"}]}, "ground_state": {"method": "r²SCAN", "program": "our DFT code", "energy_above_hull_meV_per_atom": 11, "magnetic_order": "none"}, "notes_on_the_results": {"notes": ["Charges from +1 to −1 were calculated, in a supercell of 70 atoms whose images lie 10.7 Å apart. There, at one mean-value k-point, away from Γ, VASP relaxed ten defect structures with PBEsol, and then, with r²SCAN, the best at each charge that the defect held. A relaxation stops, often at its first step in the second functional, once it is predicted to gain under 4 meV more in the first or 8 meV in the second, and that gain is counted. One that runs out of steps may have up to 50 meV left. The size correction (after Kumagai and Oba) uses a static permittivity of 10.2 to 10.5 by axis. Of three sites it is on the one that is lowest at a charge of −1, by 0.33 and 0.47 eV in PBEsol. Its other charges were started only there, and on another site its levels may differ. Of the four sites that Al has, only three were calculated.", "VASP then ran HSE06 on two of the defect's structures and on the perfect cell, with the atoms held. Those are the states that were stable in r²SCAN or might become so, and the hybrid hasn't tested any other charge. The valence-band top is the perfect cell's highest level, moved by r²SCAN's step from its k-point to the true top, and the gap of 2.2 eV is HSE06's by our DFT code.", "As the Fermi level rises through the gap, the defect's charge goes from 0 to −1. (0/−1) is shallow: no deeper state of its hole was found, and a hydrogen-like model with a calculated band mass of 0.67 free-electron masses binds it by roughly 0.085 eV. No positive state was found to be stable in the gap (but no starting structure put a second hole into the first one's distortion).", "Counting from the valence-band top, the study from r²SCAN's energies, in the same gap, has (0/−1) at 0.23 eV. That study's energy at a charge of 0 isn't plain r²SCAN's, whose self-interaction tends to spread a carrier. The trapped hole's energy is taken from its orbital, as calculated in the same structure without that carrier.", "At a charge of −1, it has 1 Se at 2.51 Å and 3 As at 2.56 Å, where Al had 1 Se at 2.40 Å and 3 As at 2.47 Å."]}, "run_times": {"this_property": ["Our DFT code, r²SCAN single point (10 atoms, 49 k-points): 10 s on 4 vCPUs (AMD EPYC).", "Our DFT code, HSE06 single point with band energies (10 atoms, 49 k-points, bands at 1 k-point): 46 s on 16 vCPUs (AMD EPYC).", "Our DFT code, r²SCAN single point with band energies (10 atoms, 100 k-points, bands at 4 k-points): 12 s on 4 vCPUs (AMD EPYC).", "Our DFT code, r²SCAN DFPT Γ-point phonons, permittivity and Born charges with their ground state (10 atoms, 100 k-points, 675-point k-mesh for the density and further k-points of its own for the field's response): 54 s on 16 vCPUs (AMD EPYC).", "pydefect, finite-size charge corrections, 13 runs: 2 to 4 s each on 4 vCPUs, summing to 36 s.", "Its runs, timed or not, include those on the perfect crystal, and the semilocal search for the defect's structures."]}}